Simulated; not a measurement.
{"material": "amorphous Ge₁₆Se₄₉Te₃₅", "family": "infrared chalcogenide glasses", "design": {"base": "Se", "second": "Ge", "second_percent": 16, "third": "Te", "third_percent": 35, "fourth": null, "fourth_percent": 0}, "nominal_atomic_percent": {"Ge": 16.0, "Se": 49.0, "Te": 35.0}, "method": "A learned potential (a NEP) cooled 6 melts of about 100 atoms (starting temperature 1200 K) at 0.7 K/ps, under 0.3 GPa, and another, PET-MAD, annealed them. r²SCAN+rVV10 then relaxed each glass's atoms and volume at 0 K. The melts were cooled under a load, which was chosen to bring six trial glasses near their measured densities. So fast a quench leaves more disorder than a real glass has, and the composition may really crystallise or unmix. VASP then calculated the cells in r²SCAN+rVV10 at one k-point, without spin. A cell counts as relaxed if no force is over 0.15 eV/Å. A learned potential proposes how the ions follow a strain or a field, and directions in which it slides are pinned. That can leave one cell's modulus a fifth too high. The moduli are Voigt's averages, an upper bound. Neighbours are counted within 0.4 Å of the sum of their covalent radii but not across four-membered rings, and their means are over the atoms. The mean bond length averages each kind of bond's median. The formation energy is from the elements' crystals and molecules, whose runs had their own cutoff and k-meshes, with no correction. The electrons' responses are plain r²SCAN's. The spectrum is of independent electrons on a finer mesh, with the empty bands raised by HSE06's shift. Tauc's line is fitted where α is 100,000 to 400,000 per cm. The index is at 1550 nm, from that spectrum alone. The index leaves out the defects' absorption, below the Tauc gap or under 0.25 eV in r²SCAN. A nearly gapless cell's index can be a fifth from the others'.", "check_against_measurements": {"summary": "Against measurements on chalcogenide films and glasses, this method's mean error, and its root-mean-square error in a change, were: density 3% low and 4% (32 cases, and 1 with no value); Young's modulus 14% low and 20% (32 cases); index 7% high and 11% (18 cases); dielectric constant κ 4% high and 24% (8 cases, and 2 with no value); Tauc gap 22% low and 29% (27 cases). Over amorphous materials of all sorts, they were 1% high and 2% for 50 bond lengths, and 1% high and 13% for 53 coordination numbers. Between like materials the Tauc gap did no better than predicting no change. There were too few cases to judge dielectric constant κ. No formation energy or thermal conductivity was compared.", "properties": {"density": {"bar": "met", "least_change_taken_as_resolved": "10%"}, "Young's modulus": {"bar": "missed, with an error in a change of 20%, against a bar of 13% and 44% for predicting no change", "least_change_taken_as_resolved": "22%"}, "refractive index": {"bar": "missed, with an error in a change of 11%, against a bar of 3.5% and 22% for predicting no change", "least_change_taken_as_resolved": "13%"}, "mean bond length": {"bar": "missed, with an error in a change of 2.7% among films, against a bar of 2% and 22% for predicting no change", "least_change_taken_as_resolved": "4%"}, "mean coordination number": {"bar": "missed, with an error in a change of 13% (15% among films), against a bar of 10% and 69% for predicting no change", "least_change_taken_as_resolved": "17%"}}, "failed": {"Tauc gap, between like materials": "an error in a change of 29%, against a bar of 9% and 24% for predicting no change"}}, "remarks": ["Tauc's line is fitted to the cells' mean r²SCAN spectrum of independent electrons, raised by that much, where α is 100,000 to 400,000 cm⁻¹."], "density_g_per_cm3": {"mean": 4.816, "standard_error": 0.029, "cells": 6}, "youngs_modulus_gpa": {"mean": 17.251, "standard_error": 0.711, "cells": 5}, "refractive_index": {"mean": 3.171, "standard_error": 0.038, "cells": 4}, "static_dielectric_constant": {"mean": 14.055, "standard_error": 0.573, "cells": 2}, "tauc_gap_ev": {"mean": 1.027, "standard_error": 0.026, "cells": 4}, "mean_coordination": {"mean": 2.39, "standard_error": 0.023, "cells": 6}, "mean_bond_length_angstrom": {"mean": 2.519, "standard_error": 0.006, "cells": 6}, "formation_energy_ev_per_atom": {"mean": -0.047, "standard_error": 0.001, "cells": 6}, "reuss_lower_bound_on_youngs_modulus_gpa": 15.406, "neighbours": {"Ge": {"Se": {"number": 3.74, "median_distance_angstrom": 2.384}, "Te": {"number": 0.26, "median_distance_angstrom": 2.605}}, "Se": {"Ge": {"number": 1.221, "median_distance_angstrom": 2.384}, "Se": {"number": 0.15, "median_distance_angstrom": 2.36}, "Te": {"number": 0.622, "median_distance_angstrom": 2.593}}, "Te": {"Ge": {"number": 0.119, "median_distance_angstrom": 2.605}, "Se": {"number": 0.871, "median_distance_angstrom": 2.593}, "Te": {"number": 1.219, "median_distance_angstrom": 2.806}}}, "spectrum": {"note": "Near and below the gap it includes the defect states that so fast a quench leaves.", "photon_energy_ev": [0.5, 1.0, 1.5, 2.0, 2.5, 3.0, 3.5, 4.0], "epsilon_2": [5.173, 1.031, 2.648, 6.165, 8.597, 9.937, 9.904, 8.386]}, "notes_on_the_results": {"remarks": ["Cell 1 gave no response to a field. Its gap in r²SCAN is under 0.25 eV, which is too narrow for a finite field.", "Cell 2 gave no response to a field. The electrons didn't reach self-consistency.", "Cell 2 gave no elastic constants. They came out unstable, which this method's noise can cause.", "HSE06's highest filled and lowest empty levels at Γ, which may be a defect's, lie 0.19, 0.47, 1.12, 1.12 eV apart in the cells. It puts the six levels on each side of the gap 0.42 eV further apart, on average, than r²SCAN does.", "The cells' own indices are 3.222, 3.056, 3.214, 3.189, and those cells' mean density is 4.812 g/cm³."]}, "run_times": ["melt and quench on a learned NEP in LAMMPS, and an anneal on PET-MAD-S 1.6, 6 runs (100 atoms): 772 to 1,375 s each on 4 vCPUs (AMD EPYC, Intel Xeon).", "r²SCAN+rVV10 relaxation in VASP, 6 runs (100 atoms): 992 to 2,312 s each on 16 vCPUs (AMD EPYC, Intel Xeon).", "r²SCAN response to a field in VASP, with no result, 2 runs: 110 to 9,556 s each on 16 vCPUs (AMD EPYC, Intel Xeon).", "r²SCAN+rVV10 elastic constants in VASP, 5 runs (100 atoms): 1,114 to 1,611 s each on 16 vCPUs (AMD EPYC, Intel Xeon).", "HSE06 levels in VASP, 4 runs (100 atoms): 211 to 481 s each on 16 vCPUs (AMD EPYC).", "r²SCAN optical spectrum in VASP, 4 runs (100 atoms): 495 to 1,074 s each on 16 vCPUs (AMD EPYC, Intel Xeon).", "r²SCAN+rVV10 elastic constants in VASP, with no result: 1,472 s on 16 vCPUs (AMD EPYC).", "r²SCAN response to a field in VASP, 2 runs (100 atoms): 1,276 to 1,335 s each on 16 vCPUs (Intel Xeon).", "r²SCAN+rVV10 force constants in VASP, 2 runs (100 atoms): 476 to 770 s each on 16 vCPUs (AMD EPYC)."]}